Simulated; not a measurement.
{"formula": "C10H17Cl4N3V", "space_group": "P-1", "property": "refractive index and optical absorption", "method": {"name": "r²SCAN+rVV10 by independent particles, moved to HSE06's gap, without excitons, local fields, phonons or spin–orbit coupling", "program": "dft", "known_error": "We have no test on magnets, and in our tests on 54 other crystals with direct gaps over 1.2 eV, it missed the refractive index measured below the gap by 3% on average."}, "notes": ["In a magnet one shift for all transitions is crude, and those within an ion's own shell, which colour many such crystals, are missing.", "The onsets share the error of HSE06's gap. In our tests on 44 magnetic insulators of 3d metals, HSE06 missed the measured gap, mostly an edge of absorption, by 0.7 eV on average, and was usually too wide.", "Coordinates of k are in the reciprocal axes of the conventional cell.", "The remaining notes are on the crystal's structure and ground state.", "Without a U, the gap in r²SCAN+rVV10 of a compound with moments on an open d shell can be several times too narrow.", "r²SCAN+rVV10 can choose the wrong magnetic order, or give one to a crystal that really has none."], "caution": "Some of these results are doubtful; see the notes after them.", "structure": {"cell": {"a": 9.721, "b": 10.249, "c": 10.122, "alpha": 110.19, "beta": 98.95, "gamma": 118.17}, "sites": [["N", "2i", 0.052, 0.294, 0.2308], ["N", "2i", 0.1131, 0.6113, 0.2598], ["N", "2i", 0.3819, 0.3806, 0.2273], ["H", "2i", 0.0231, 0.3086, 0.6319], ["H", "2i", 0.0374, 0.4854, 0.6243], ["H", "2i", 0.0128, 0.5398, 0.1578], ["H", "2i", 0.1372, 0.1131, 0.6257], ["H", "2i", 0.1522, 0.7193, 0.491], ["H", "2i", 0.1589, 0.8348, 0.2591], ["H", "2i", 0.181, 0.1242, 0.0853], ["H", "2i", 0.2982, 0.2257, -0.0072], ["H", "2i", 0.2694, 0.7567, 0.1748], ["H", "2i", 0.3337, 0.858, 0.3773], ["H", "2i", 0.3866, 0.1677, 0.1105], ["H", "2i", 0.3704, 0.5439, 0.761], ["H", "2i", 0.4014, 0.3696, 0.3238], ["H", "2i", 0.39, 0.3781, 0.6586], ["H", "2i", 0.4231, 0.1677, 0.688], ["H", "2i", 0.4873, 0.0133, 0.8027], ["H", "2i", 0.4653, 0.4767, 0.8617], ["V", "2i", 0.2159, 0.4631, 0.2412], ["C", "2i", 0.0419, 0.9226, 0.6933], ["C", "2i", 0.0465, 0.6352, 0.3811], ["C", "2i", 0.0719, 0.8299, 0.7554], ["C", "2i", 0.1666, 0.0449, 0.6724], ["C", "2i", 0.2393, 0.8735, 0.7991], ["C", "2i", 0.2261, 0.7759, 0.2682], ["C", "2i", 0.307, 0.2135, 0.0958], ["C", "2i", 0.3268, 0.0761, 0.7091], ["C", "2i", 0.3634, 0.9903, 0.7727], ["C", "2i", 0.4501, 0.4966, 0.7628], ["Cl", "2i", 0.1602, 0.1238, 0.3616], ["Cl", "2i", 0.2003, 0.446, 0.0045], ["Cl", "2i", 0.2881, 0.7753, 0.888], ["Cl", "2i", 0.4041, 0.6591, 0.491]], "relaxed_in": "r²SCAN+rVV10", "starting_structure": "a measured one from the Crystallography Open Database"}, "values": {"refractive_index_at_long_wavelengths": 1.73, "electronic_permittivity": 3.01, "refractive_index_at_589_nm": 1.77, "refractive_index_at_589_nm_by_polarisation": {"at 47° from c": 1.6, "at 38° from a": 1.76, "at 56° from c": 1.94}, "birefringence_at_long_wavelengths": 0.296, "birefringence_at_589_nm": 0.346, "abbe_number": 24, "onset_of_direct_absorption_at_1_per_μm_eV": 4.44, "onset_above_band_gap_eV": 0.91, "onset_of_direct_absorption_at_10_per_μm_eV": 4.48, "direct_absorption_at_589_nm_per_μm": 0, "efficiency_of_an_ideal_solar_cell_0.5_μm_thick_by_direct_absorption_percent": 0.0}, "ground_state": {"method": "r²SCAN+rVV10", "program": "dft", "energy_above_hull_meV_per_atom": 219, "magnetic_order": "antiferromagnetic"}, "notes_on_the_results": {"notes": ["Every transition is moved up by 1.67 eV, which makes the least direct gap 3.54 eV, as in HSE06. That is also its band gap.", "The transition across r²SCAN+rVV10's least direct gap, at the zone-boundary point k = (0, 0.5, −0.5), is forbidden or nearly so: its Kane energy 2|p|²/m is under 0.01 eV. The first transition at that point whose mean Kane energy is 1 eV or more lies 1.00 eV higher.", "Direct absorption that is under 1 per μm, but can still matter in a thick piece, begins at the least direct gap of 3.54 eV.", "Some polarisation reaches 1 per μm at 4.04 eV, but from 4.08 to 4.44 eV none does, and only at 5.01 eV do they all. The first polarisation lies nearly perpendicular to the ab plane and the last at 30° from a, 84° apart. In between, the strongest absorption falls back to 0.00 per μm, at 4.29 eV.", "Up to 11 eV, the mean ε₂, smoothed by 0.1 eV, has 6 peaks, of which the lowest in energy and the most prominent are 3.4 at 4.6 eV, 3.3 at 5.1 eV, 2.6 at 6.5 eV and 2.0 at 7.6 eV.", "A weaker band lies below the main absorption, and the onset at 1 per μm may be either's."]}, "run_times": {"this_property": ["HSE06 single point with band energies (70 atoms, 12 k-points, bands at 8 k-points, spin-polarised): 2.3 min on 32 vCPUs (Intel Xeon).", "r²SCAN+rVV10 single point with independent-particle optics (70 atoms, 4×4×4 k-mesh, 302 bands, k·p interpolation between the k-points, spin-polarised): 4.4 min on 16 vCPUs (AMD EPYC).", "r²SCAN+rVV10 single point with independent-particle optics (70 atoms, 4×4×4 k-mesh, 1 k-point for the optics, 103 empty bands, spin-polarised): 4.5 min on 16 vCPUs (AMD EPYC).", "Together these used 3.6 vCPU-hours."]}}